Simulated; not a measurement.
{"formula": "Be4B", "space_group": "P4/nmm", "property": "the elastic constants, and the bulk, shear and Young's moduli", "method": {"name": "small strains, starting from the crystal as relaxed in PBE", "program": "our DFT code", "run_in": "PBE", "as_run": ["Our DFT code strained the relaxed crystal, in PBE."], "in_general": "The cell is strained slightly along each independent direction, its atoms are relaxed, and the elastic constants are read from the stresses, in the ground state's own method and magnetic order. The moduli are Hill's means for a dense polycrystal at 0 K. They say how a perfect crystal gives at first, and nothing of when it yields or breaks. Our DFT code, VASP or ABINIT gives the forces and stresses, and our own scripts fit the constants to them. Outside our DFT code they also relax the atoms, and they correct VASP's stress for its cutoff."}, "notes": ["Our DFT code strained the relaxed crystal, in PBE."], "values": {"bulk_modulus_in_GPa": 139, "shear_modulus_in_GPa": 151, "Young's_modulus_in_GPa": 332}, "structure": {"origin_choice": 2, "cell": {"a": 3.349, "c": 7}, "sites": [["Be", "2a", 0.75, 0.25, 0], ["Be", "2c", 0.25, 0.25, 0.481], ["Be", "4f", 0.75, 0.25, 0.3048], ["B", "2c", 0.25, 0.25, 0.1692]], "relaxed_in": "PBE", "starting_structure": "a measured one from the Crystallography Open Database"}, "notes_on_the_results": {"notes": ["Elastic constants in GPa (atoms relaxed under strains of about 2%, x along a and y in the plane of a and b): C₁₁ = 371, C₁₂ = −12.1, C₁₃ = 55.3, C₃₃ = 311, C₄₄ = 172, C₆₆ = 108.", "A polycrystal, by Hill's mean: bulk modulus 139 GPa, shear modulus 151 GPa, Young's modulus 332 GPa, Poisson's ratio 0.10."]}, "run_times": {"this_calculation": ["Our DFT code, PBE relaxation in a fixed cell for the elastic constants, 4 runs (10 atoms, 4,000 k-points): from 13 s (4 steps) to 51 s (5 steps) on 16 vCPUs, summing to 92 s."]}}